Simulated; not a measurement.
{"formula": "ZrTi3As2P2", "space_group": "P3m1", "property": "orbital make-up of the electronic states", "method": {"name": "r²SCAN, with Löwdin's projections of the states", "program": "our DFT code", "known_error": "In our tests on 61 crystals, our DFT code and VASP agreed within 0.05 eV on a centre and 1 point on a share nine times in ten, but another choice of orbitals often changes a share by 10 to 60% of itself, and typically moves a centre by 0.1 eV, or by 0.3 for an early metal's d and 0.7 for a metal's p."}, "notes": ["Our DFT code projects the states on free atoms' orbitals, made orthogonal by Löwdin's method, and our own script averages over energy, so counts and shares are approximate.", "A shell's centre is the mean energy of the middle 80% of its filled states, over all its element's atoms, and its marks are the means around their 10% and 90% points. Its count includes its share of the bonds, so a formally empty shell has one too.", "Energies are from the Fermi level, and states are counted down to −17 eV. A shell may have gaps between its marks, so its centre is a mean and needn't be a level. Weight in a distant band can pull a mark far out, and the centre too.", "Densities of states are of both spins, and are converged to about 5%, except beside narrow peaks and in dips. Those at the Fermi level are averaged over about 0.1 eV, so beside a steep edge they take in its tail.", "The rest of the states lies in shells that aren't named, such as most elements' outer s, or in no orbital, as between the atoms. Most metals' empty p shells aren't projected on, so their neighbours' counts and shares take in part of that weight."], "values": {"filled_shells": {"Zr 4d": {"electrons_per_atom": 3.2, "centre_eV": -3.08, "lower_mark_eV": null, "upper_mark_eV": -0.5}, "Ti 3d": {"electrons_per_atom": 3.0, "centre_eV": -2.54, "lower_mark_eV": -6.6, "upper_mark_eV": -0.4}, "As 4s": {"electrons_per_atom": 1.6, "centre_eV": -11.27, "lower_mark_eV": -12.2, "upper_mark_eV": -9.7}, "As 4p": {"electrons_per_atom": 3.8, "centre_eV": -3.31, "lower_mark_eV": -5.3, "upper_mark_eV": -1.7}, "P 3p": {"electrons_per_atom": 3.8, "centre_eV": -4.12, "lower_mark_eV": -5.7, "upper_mark_eV": -2.7}}, "states_at_the_fermi_level_per_eV_per_atom": 0.36, "mean_states_per_eV_per_atom_in_ranges_from_the_fermi_level": {"−1.5 to 0 eV": 0.38, "−0.3 to 0 eV": 0.35, "0 to 0.3 eV": 0.35, "0 to 1.5 eV": 0.78}, "shares_at_the_fermi_level_percent": {"Ti 3d": 73, "Zr 4d": 17, "As 4p": 3, "P 3p": 2, "the rest": 5}, "states_at_the_fermi_level_per_eV_per_atom_of_its_element": {"Zr 4d": 0.48, "Ti 3d": 0.7, "As 4s": 0.005, "As 4p": 0.042, "P 3p": 0.028}}, "structure": {"cell": {"a": 3.609, "c": 12.084}, "sites": [["Zr", "1a", 0, 0, 0], ["Ti", "1a", 0, 0, 0.2836], ["Ti", "1b", "1/3", "2/3", 0.4994], ["Ti", "1b", "1/3", "2/3", 0.7694], ["As", "1a", 0, 0, 0.6341], ["As", "1b", "1/3", "2/3", 0.1497], ["P", "1c", "2/3", "1/3", 0.3916], ["P", "1c", "2/3", "1/3", 0.8748]], "relaxed_in": "r²SCAN", "starting_structure": "a calculated one from the Open Quantum Materials Database"}, "ground_state": {"method": "r²SCAN", "program": "our DFT code", "energy_above_hull_meV_per_atom": 12, "magnetic_order": "none"}, "notes_on_the_results": {"notes": ["Part of Zr 4d lies far down, among the s bands, which pull its lower mark down to −8.3 eV, so that isn't given as a value.", "Within 1.5 eV of the Fermi level the density of states, per eV and atom and averaged over about 0.1 eV, is highest (1.47) at the upper end of that range. Within 1.5 eV of the Fermi level it is lowest (0.26) at −1.30 eV."]}, "run_times": {"this_property": ["Our DFT code, r²SCAN single point with density of states (8 atoms, 363 k-points, 2,646-point k-mesh for the density of states): 22 s on 16 vCPUs (AMD EPYC)."]}}